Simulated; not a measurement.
{"formula": "Sr2TiO3F2", "space_group": "P4/nmm", "property": "infrared spectrum", "method": {"name": "r²SCAN, from the harmonic vibrations at Γ and the Born charges", "program": "dft", "known_error": "In our tests of r²SCAN on 200 measured infrared and Raman lines of 41 crystals, half of the frequencies were within 1.6% and nine in ten within 7%, soft ones worst, but no intensity was compared with a measurement."}, "notes": ["By symmetry, the optical modes are 6A1g + 2B1g + 8Eg, seen in Raman spectra alone; 6A2u + 7Eu, seen in infrared spectra alone; and B2u, seen in neither.", "Only a few kinds of bond are examined in naming a mode's motion, so it may also stretch others.", "The lines are at their harmonic, transverse frequencies. Stability away from Γ wasn't calculated. Intensities are areas, averaged over directions and for a mole of the formula as it's written. A relative one has the largest as 100, and is null where symmetry forbids the line. Brackets give the direction of the field that is absorbed. Only the main shares of the kinetic energy are given.", "The remaining notes are on the crystal's structure and ground state.", "The gap in r²SCAN is typically 20 to 30% too narrow, by our tests."], "structure": {"origin_choice": 2, "cell": {"a": 3.778, "c": 15.694}, "sites": [["Sr", "2c", 0.25, 0.25, 0.0967], ["Sr", "2c", 0.25, 0.25, 0.3966], ["Ti", "2c", 0.25, 0.25, 0.7372], ["O", "2c", 0.25, 0.25, 0.8484], ["O", "4f", 0.75, 0.25, 0.2948], ["F", "2a", 0.75, 0.25, 0], ["F", "2c", 0.25, 0.25, 0.5566]], "relaxed_in": "r²SCAN", "starting_structure": "a calculated one from the Materials Cloud three-dimensional crystals database, as copied in the data set Massive Atomic Diversity"}, "values": {"infrared_active_lines": 13, "strongest_line_cm-1": 311, "its_intensity_km_per_mol": 3189, "total_intensity_km_per_mol": 6295, "highest_polar_longitudinal_frequency_cm-1": 893, "lines": [{"frequency_cm-1": 54, "symmetry": "Eg", "relative_intensity": null, "raman_active": true, "kinetic_energy": "Sr 54%, O 23%, Ti 22%"}, {"frequency_cm-1": 56, "symmetry": "Eu (⊥ c)", "relative_intensity": 2, "raman_active": false, "kinetic_energy": "Sr 76%"}, {"frequency_cm-1": 82, "symmetry": "A2u (∥ c)", "relative_intensity": 1, "raman_active": false, "kinetic_energy": "Sr 73%, F 18%"}, {"frequency_cm-1": 105, "symmetry": "Eg", "relative_intensity": null, "raman_active": true, "kinetic_energy": "Sr 98%"}, {"frequency_cm-1": 111, "symmetry": "A1g", "relative_intensity": null, "raman_active": true, "kinetic_energy": "Sr 37%, Ti 33%, O 30%"}, {"frequency_cm-1": 126, "symmetry": "Eu (⊥ c)", "relative_intensity": 7, "raman_active": false, "kinetic_energy": "F 86%"}, {"frequency_cm-1": 151, "symmetry": "Eg", "relative_intensity": null, "raman_active": true, "kinetic_energy": "Sr 35%, Ti 27%, O 20%"}, {"frequency_cm-1": 156, "symmetry": "Eu (⊥ c)", "relative_intensity": 0, "raman_active": false, "kinetic_energy": "Ti 40%, Sr 30%, O 29%"}, {"frequency_cm-1": 173, "symmetry": "Eg", "relative_intensity": null, "raman_active": true, "kinetic_energy": "F 79%"}, {"frequency_cm-1": 197, "symmetry": "A1g", "relative_intensity": null, "raman_active": true, "kinetic_energy": "Sr 97%"}, {"frequency_cm-1": 208, "symmetry": "A2u (∥ c)", "relative_intensity": 2, "raman_active": false, "kinetic_energy": "Ti 37%, Sr 33%, O 24%"}, {"frequency_cm-1": 244, "symmetry": "A1g", "relative_intensity": null, "raman_active": true, "kinetic_energy": "Sr 46%, Ti 24%, F 22%"}, {"frequency_cm-1": 245, "symmetry": "Eu (⊥ c)", "relative_intensity": 8, "raman_active": false, "kinetic_energy": "F 70%"}, {"frequency_cm-1": 259, "symmetry": "B1g", "relative_intensity": null, "raman_active": true, "kinetic_energy": "F 99%"}, {"frequency_cm-1": 264, "symmetry": "Eg", "relative_intensity": null, "raman_active": true, "kinetic_energy": "O 82%"}, {"frequency_cm-1": 268, "symmetry": "Eu (⊥ c)", "relative_intensity": 8, "raman_active": false, "kinetic_energy": "O 74%"}, {"frequency_cm-1": 278, "symmetry": "A2u (∥ c)", "relative_intensity": 16, "raman_active": false, "kinetic_energy": "F 80%, Sr 17%"}, {"frequency_cm-1": 279, "symmetry": "A1g", "relative_intensity": null, "raman_active": true, "kinetic_energy": "F 78%, Sr 15%"}, {"frequency_cm-1": 288, "symmetry": "B1g", "relative_intensity": null, "raman_active": true, "kinetic_energy": "O 99%"}, {"frequency_cm-1": 288, "symmetry": "B2u", "relative_intensity": null, "raman_active": false, "kinetic_energy": "O 100%"}, {"frequency_cm-1": 311, "symmetry": "Eg", "relative_intensity": null, "raman_active": true, "kinetic_energy": "O 66%, Ti 30%", "motion": "stretches Ti–O"}, {"frequency_cm-1": 311, "symmetry": "Eu (⊥ c)", "relative_intensity": 100, "raman_active": false, "kinetic_energy": "O 66%, Ti 31%", "motion": "stretches Ti–O"}, {"frequency_cm-1": 362, "symmetry": "Eg", "relative_intensity": null, "raman_active": true, "kinetic_energy": "F 97%"}, {"frequency_cm-1": 406, "symmetry": "A2u (∥ c)", "relative_intensity": 2, "raman_active": false, "kinetic_energy": "F 78%, Sr 15%"}, {"frequency_cm-1": 503, "symmetry": "A2u (∥ c)", "relative_intensity": 2, "raman_active": false, "kinetic_energy": "O 76%"}, {"frequency_cm-1": 515, "symmetry": "A1g", "relative_intensity": null, "raman_active": true, "kinetic_energy": "O 85%"}, {"frequency_cm-1": 554, "symmetry": "Eg", "relative_intensity": null, "raman_active": true, "kinetic_energy": "O 98%", "motion": "stretches Ti–O"}, {"frequency_cm-1": 554, "symmetry": "Eu (⊥ c)", "relative_intensity": 35, "raman_active": false, "kinetic_energy": "O 98%", "motion": "stretches Ti–O"}, {"frequency_cm-1": 848, "symmetry": "A2u (∥ c)", "relative_intensity": 14, "raman_active": false, "kinetic_energy": "O 73%, Ti 26%", "motion": "stretches Ti–O"}, {"frequency_cm-1": 893, "symmetry": "A1g", "relative_intensity": null, "raman_active": true, "kinetic_energy": "O 73%, Ti 27%", "motion": "stretches Ti–O"}]}, "ground_state": {"method": "r²SCAN", "program": "dft", "energy_above_hull_meV_per_atom": 75, "magnetic_order": "none"}, "notes_on_the_results": {"notes": ["The Born charges, as means over directions and each element's atoms, are 2.50 for Sr, 4.66 for Ti, −2.31 for O and −1.37 for F. A line's dipole needn't follow from the mean Born charges, since their principal values run from 2.84 to 5.58 for Ti, from −4.64 to −1.24 for O and from −1.72 to −1.20 for F."]}, "run_times": {"this_property": ["r²SCAN DFPT Γ-point phonons, permittivity and Born charges with their ground state (16 atoms, 36 k-points, further k-points of its own for the field's response): 26 s on 16 vCPUs (AMD EPYC)."]}}